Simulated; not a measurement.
{"formula": "Sc2Te3", "space_group": "Fddd", "property": "point defect", "of": {"defect": "Sb on Te's site", "site": ["Te", "32h", 0.1247, 0.3749, 0.5419]}, "method": {"name": "r²SCAN+rVV10 supercell at one k-point, searched from several starting structures in PBEsol, corrected for its size, and set against HSE06's band edges, with the energies of the states that are stable or nearly so from a larger supercell of 120 atoms", "program": "VASP 6.6.1, with our DFT code for the band edges and the permittivity, and pydefect 0.10.1 for the correction", "known_error": "Twenty-four acceptors' levels were 0.26 eV from measured ones on average, and mostly too deep; formation energies were 0.5 eV off for Schottky and Frenkel pairs, nearly all in halides, and a like calculation of neutral oxygen vacancies was 0.8 eV off; those tests had no larger supercell, with which 21 acceptors' error fell from 0.22 to 0.16 eV."}, "notes": ["Only the nearest neighbours are listed, so longer bonds may be left out. An element's sites are numbered in the order in which the structure lists them.", "The remaining notes are on the crystal's structure and ground state.", "With spin–orbit coupling a gap in r²SCAN+rVV10 is usually too narrow, so it needn't be nearer the real one than the gap without."], "caution": "Some of these results are doubtful; see the notes after them.", "values": {"host_band_gap_eV": 0.6, "stable_charges": [0, -1], "transition_levels": [{"charges": "0/-1", "above_valence_band_eV": 0.01, "below_conduction_band_eV": 0.59, "kind": "shallow acceptor"}], "formation_energy_with_fermi_level_at_valence_band_top_eV": {"+1": 1.42, "0": 1.02, "-1": 1.03}, "formation_energy_with_fermi_level_in_mid_gap_eV": 0.73, "growth_for_these_energies": {"favours_the_defect": "most", "chemical_potentials_from_elements_at_0_K_eV": {"Sb": 0.0, "Te": -0.9}, "in_equilibrium_with": ["elemental Sb", "solid ScSb from the Materials Project"]}}, "structure": {"origin_choice": 2, "cell": {"a": 8.255, "b": 11.661, "c": 24.681}, "sites": [["Sc", "16g", 0.125, 0.125, 0.0428], ["Sc", "16g", 0.125, 0.125, 0.3746], ["Te", "16e", 0.378, 0.125, 0.125], ["Te", "32h", 0.1247, 0.3749, 0.5419]], "relaxed_in": "r²SCAN+rVV10", "starting_structure": "a measured one from the Crystallography Open Database"}, "ground_state": {"method": "r²SCAN+rVV10", "program": "our DFT code", "energy_above_hull_meV_per_atom": 0, "magnetic_order": "none"}, "notes_on_the_results": {"notes": ["Charges from +1 to −1 were calculated, in a supercell of 60 atoms whose images lie 11.7 Å apart. There, at one mean-value k-point, away from Γ, VASP relaxed 56 defect structures with PBEsol, and then, with r²SCAN+rVV10, the best at each charge that the defect held. A relaxation stops, often at its first step in the second functional, once it is predicted to gain under 4 meV more in the first or 8 meV in the second, and that gain is counted. One that runs out of steps may have up to 50 meV left. The size correction (after Kumagai and Oba) uses a static permittivity of 22 to 23 by axis, from our DFT code's perturbation theory with r²SCAN. That functional gives this crystal a direct gap of only 0.26 eV, so the permittivity is a rough one, from a coarse k-mesh that avoids the points of high symmetry. Each of two sites of Te had its own search through the charges. The numbers here are for the site Te2, on which the defect costs least in r²SCAN+rVV10, to within 0.05 eV, at a charge of −1.", "Aligned by the mean electrostatic potential, HSE06's valence-band top lies 0.14 eV below r²SCAN+rVV10's, and its conduction-band bottom 0.22 eV above r²SCAN+rVV10's, whose gap is 0.24 eV with the supercell's settings. Spin–orbit coupling is left out, and may narrow that gap by up to a few tenths of an eV. Unless it is said below, a deep level stays put while those edges move, so its depth changes by that edge's shift.", "With r²SCAN+rVV10, VASP also relaxed the states that are stable or nearly so in a larger supercell, of 120 atoms whose images lie 16.0 Å apart, and corrected them likewise. That changed their energies by −0.01 eV at −1. The results include those changes, while the structures and any other state's energy are the first cell's. Counting from the valence-band top, the first cell alone gave (0/−1) shallow, under 0.01 eV from the valence-band top by a hydrogen-like model.", "The level (0/−1) is shallow: no deeper state of its hole was found by a search that began in PBEsol, and a hydrogen-like model with a calculated band mass of 0.28 free-electron masses binds it by under 0.01 eV. No positive state was found to be stable in the gap (though the crossing (+1/−1) lies only 0.20 eV inside the valence band).", "At a charge of −1, it has 4 Sc at 2.84 to 2.90 Å, where Te had 4 Sc at 2.90 to 2.94 Å.", "At a charge of +1 it or the atoms near it can rearrange, but the best such structure that was found misses being stable by 0.40 eV where it comes nearest: it has 4 Sc at 2.88 to 3.02 Å and 1 Te at 3.03 Å, where Te had 4 Sc at 2.90 to 2.94 Å, and lies 0.6 Å off the site.", "The levels on the other site are only for information, and are from r²SCAN+rVV10's energies in the first supercell, counted from HSE06's valence-band top. On Te1 it costs 0.03 eV more in mid-gap, and has (0/−1) shallow, under 0.01 eV from the valence-band top by a hydrogen-like model.", "Another form of this crystal is 1 meV per atom lower, so this one may be unstable to a distortion that this supercell can't hold.", "The remaining notes are on the crystal's structure and ground state.", "In r²SCAN+rVV10, a gap as narrow as this crystal's is often half the real one, or less."]}, "run_times": {"this_property": ["Our DFT code, r²SCAN single point (20 atoms, 25 k-points): 12 s on 4 vCPUs (AMD EPYC).", "Our DFT code, r²SCAN single point (20 atoms, 96 k-points): 12 s on 16 vCPUs (AMD EPYC).", "Our DFT code, r²SCAN single point with band energies, 2 runs (20 atoms, 48 k-points): 14 s (bands at 18 k-points) and 26 s (bands at 63 k-points) on 16 vCPUs (AMD EPYC).", "Our DFT code, HSE06 single point with band energies, 2 runs (20 atoms, 32 k-points): 2.6 min (bands at 4 k-points) and 3.7 min (bands at 1 k-point) on 32 vCPUs (AMD EPYC).", "Our DFT code, r²SCAN single point with band energies (20 atoms, 32 k-points, bands at 4 k-points): 3 s on one H100 GPU.", "Our DFT code, r²SCAN DFPT permittivity and Born charges with their ground state (20 atoms, 15 k-points): 76 s on one H100 GPU.", "Our DFT code, r²SCAN DFPT Γ-point phonons with their ground state (20 atoms, 15 k-points): 39 min on 16 vCPUs (AMD EPYC).", "pydefect, finite-size charge corrections, 58 runs: 2 to 3 s each on 4 vCPUs (Intel Xeon), summing to 1.9 min.", "Its runs, timed or not, include those on the perfect crystal, and any on an element, but not those behind its hull of competing phases."]}}